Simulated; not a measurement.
{"formula": "RuS2", "space_group": "Pa-3", "property": "band gap", "method": {"name": "HSE06, without phonons or spin–orbit coupling, but for the values that name the coupling", "program": "our DFT code", "known_error": "In our tests on 13 compounds of Ru, Rh or Os without moments, to which it gave under 2.3 eV, HSE06's gap was always wider than the measured one, by 0.35 eV on average."}, "notes": ["HSE06's band edges were sought on its k-mesh, at points where the ground state's bands lie at or near their edges, and where its own levels pointed to a narrower gap. So a place that symmetry doesn't fix is usually taken from those bands, and is only rough.", "Coordinates of k are in the reciprocal axes of the conventional cell."], "structure": {"cell": {"a": 5.632}, "sites": [["Ru", "4a", 0, 0, 0], ["S", "8c", 0.3878, 0.3878, 0.3878]], "relaxed_in": "r²SCAN", "starting_structure": "a measured one from the Crystallography Open Database"}, "values": {"band_gap_eV": 1.73, "gap_type": "indirect", "valence_top_at": "near k = (0.45, 0, 0)", "conduction_bottom_at": "Γ", "least_direct_gap_eV": 2.12, "least_direct_gap_at": "Γ", "band_gap_with_spin_orbit_eV": 1.72}, "measured": ["The measured band gap is about 1.3 eV, at an unstated temperature, by an optical measurement, on a single crystal, taken here to be of the form with space group Pa-3 (Bichsel et al., Journal of Physics C Solid State Physics, 1984).", "A measured gap includes the effects of vibrations and of spin–orbit coupling, which usually narrow it, and an optical one is lower again by the exciton's binding. Where the gap is indirect, a value that isn't said to be direct or indirect may be the lowest direct gap.", "Measured: band gap 1.4 eV.", "Measured: smallest direct gap 1.85 eV."], "ground_state": {"method": "r²SCAN", "program": "our DFT code", "energy_above_hull_meV_per_atom": 0, "band_gap_eV": 0.87, "magnetic_order": "none"}, "notes_on_the_results": {"notes": ["The gap with spin–orbit coupling is HSE06's, less the 0.01 eV that the coupling takes from the gap in r²SCAN on this structure.", "The remaining notes are on the crystal's structure and ground state.", "An estimate puts this formula's other structure higher. It rests on a stored DFT result in ABINIT's r²SCAN, shifted by a fit to the scale of our DFT code's r²SCAN. Only the shift depends on a structure that a learned potential relaxed."]}, "run_times": {"this_property": ["Our DFT code, HSE06 single point with band energies (12 atoms, 5×5×5 k-mesh, bands at 3 k-points): 51 s on 16 vCPUs (AMD EPYC).", "Our DFT code, r²SCAN+SOC single point with band energies (12 atoms, 5×5×5 k-mesh, with a search for the band edges): 61 s on 16 vCPUs (AMD EPYC).", "Together these used 30 vCPU-minutes.", "Of these, the runs added for a study of the band edges with spin–orbit coupling used 16 vCPU-minutes."]}}